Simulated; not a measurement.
{"formula": "La3ScMg2", "space_group": "P4/mmm", "property": "Bader charges", "method": {"name": "r²SCAN, with Bader's analysis of the density", "program": "our DFT code", "known_error": "In our tests on over 100 crystals, our DFT code's and VASP's mean charges of an element differed by 0.01 e in the median, and by about 0.3 e at most, in perchlorates, where our DFT code's match a calculation with all the electrons."}, "notes": ["Sites are numbered by element in the order of the structure's list, and are given only where an element's atoms differ by 0.05 e or more.", "A Bader charge is not an oxidation state: in a salt it's usually smaller, and in an alloy it also counts how the atoms share the space.", "Our own script averages the atoms' charges, and gives any maximum of the density on a bond between two like atoms of a non-metal or metalloid to those atoms.", "Electrons between the atoms, as in an electride, count as an atom's unless the density has a maximum there."], "caution": "The crystal's structure or ground state is in some doubt; see the notes after the results.", "values": {"mean_charges_e": {"La": 0.54, "Sc": -0.51, "Mg": -0.55}, "charges_of_unlike_sites_e": {"La1": 0.65, "La2": 0.48}, "mean_basin_volumes_Å3": {"La": 32.8, "Sc": 32.5, "Mg": 29.1}}, "structure": {"cell": {"a": 3.951, "c": 12.124}, "sites": [["La", "1a", 0, 0, 0], ["La", "2g", 0, 0, 0.3313], ["Sc", "1d", 0.5, 0.5, 0.5], ["Mg", "2h", 0.5, 0.5, 0.1685]], "relaxed_in": "r²SCAN", "starting_structure": "a calculated one from the Alexandria database"}, "ground_state": {"method": "r²SCAN", "program": "our DFT code", "energy_above_hull_meV_per_atom": 46, "magnetic_order": "ferrimagnetic", "kind_of_order_is_decided_in_this_method": false}, "notes_on_the_results": {"notes": ["The remaining notes are on the crystal's structure and ground state.", "The magnetic order is undecided, since the lowest states are too close to rank with confidence. DFT often gives a metal weak moments that the real one lacks, so this one's may not be real."]}, "run_times": {"this_property": ["Our DFT code, r²SCAN single point with Bader charges (6 atoms, 486 k-points, spin-polarised): 60 s on 4 vCPUs (AMD EPYC)."]}}